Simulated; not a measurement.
{"material": "amorphous SiO₂/largely crystalline HfO₂ with an oxide layer of 50% Al and 50% Ga", "family": "dipole layers between amorphous silica and largely crystalline hafnia", "design": {"dopant": "Ga", "codopant": "Al", "share": 50}, "added_cations_1e14_per_cm2": {"Al": 3.63, "Ga": 3.63}, "method": "Learned potentials made this structure. NEP89 quenched the two films, and PET-MAD relaxed them, and then, with every mass set to 25 u, melted the middle of the stack at 5000 K, held it at 3200 K for 4.5 ps, cooled it to 1400 K in 9 ps and then to 100 K, and relaxed it. r²SCAN at 500 eV (PAW, Γ point, dipole correction) then relaxed it for up to 12 steps, towards 0.12 eV/Å. Atoms tagged 0 stayed where the potentials put them, and those tagged 2 moved as one body. The undoped stacks' and crystalline oxides' values were calculated beforehand in the DFT code, with the same PAW files. A threshold shift is the vacuum step of a blank, which is the same stack with a layer of HfO₂, less this stack's.", "check_against_measurements": "This method missed its check: for six elements, differences between mean shifts were 0.32 V off, where 0.25 was allowed and predicting no change gives 0.44. That supports a large change's direction, and not its size. The other quantities are unchecked. Measured with Al alone, in other stacks: +40 mV for each 10¹⁴/cm² (Suarez-Segovia et al., IEEE Electron Device Letters), and +0.12 V for 0.56 nm of its oxide (Zheng et al., IEEE Transactions on Electron Devices, 2022). No measured shift was compared for Ga.", "limits": "There is no silicon channel, gate metal or fixed charge, and the layer was put at the interface by hand. The potentials have no explicit long-range electrostatics. PET-MAD's energies favour large dipoles more than r²SCAN's do, so it probably exaggerates differences between layers. The slab's free faces can set its gap. The melt's height is fixed by an assumed volume for each oxide, which the added thickness mostly repeats.", "note": "This is one small glass. Its step scatters from glass to glass by 0.6 to 1.2 V, depending on the layer, so only the mean of many is a prediction. A state's shares are as the DFT code divides it among the atoms, and another division would give other shares.", "zero_of_the_shifts": "The blank only adds HfO₂ to HfO₂, which should shift nothing, yet its vacuum step lies 0.26 ± 0.05 V from that of the stack with no layer, for an unknown cause. So the zero of these shifts is unsure by about that much, and those from the blank were mostly more negative than the measured ones.", "threshold_shift_of_all_cells_V": {"mean": 0.173, "standard_error": 0.076, "cells": 128, "mean_from_the_stack_with_no_layer": 0.437}, "r2SCAN": {"vacuum_step_hafnia_less_silica_eV": -1.532, "slab_gap_eV": 4.214, "highest_filled_state_shares": {"O": 0.95, "Si": 0.0, "Hf": 0.05, "Ga": 0.0, "Al": 0.0}, "lowest_empty_state_shares": {"O": 0.55, "Si": 0.01, "Hf": 0.25, "Ga": 0.17, "Al": 0.02}, "threshold_shift_V": -0.293, "largest_force_left_eV_per_angstrom": 0.085, "dopants": {"Al": {"effective_coordination_number": 4.15, "oxygen_bond_angstrom": 1.782, "share_of_its_oxygens_on_Si": 0.38, "share_of_its_oxygens_on_Hf": 0.69}, "Ga": {"effective_coordination_number": 3.76, "oxygen_bond_angstrom": 1.833, "share_of_its_oxygens_on_Si": 0.19, "share_of_its_oxygens_on_Hf": 0.75}}, "Si_O_Si_bridges": 43, "oxygens_on_one_Si": 10, "O_O_bonds": 0}, "structure_from_the_learned_potentials": {"cell_angstrom": [10.5, 10.5, 29.0], "elements": "O Si O O O O O O Si Si O O O Si O O O Si O O Si O O O Si Si O Si Si Si Si O O O O O O Si Si O Si O Si O O O O O Si Si O O O Si O O O Si O O Si O Si O O Si Si O O O O O Hf O O O Hf O O O O O O O O O Hf O Hf O O O O O O O Hf O O O O O Hf O Hf O O O Hf O Hf Hf Hf O O O Hf O Hf Hf O O O Hf Hf O Hf O Hf O O Hf O O O Hf O Hf Hf Hf O Hf O O O Ga Al O O Al O O O Ga Al O Al Ga Ga O O O O O", "tags": "11000011000111110101000110110001100010001001010111000100100101010110100021211122221122221212212211122111121222221212111121122122212211111212211111111111111111111111", "positions_angstrom": [[9.486, 3.674, 12.334], [0.701, 1.239, 9.465], [7.84, 9.416, 5.905], [8.157, 5.403, 7.694], [1.144, 0.239, 6.152], [3.814, 4.537, 5.892], [7.417, 9.422, 10.586], [6.488, 1.061, 10.028], [5.002, 1.686, 6.427], [2.759, 5.348, 6.855], [5.724, 2.92, 5.681], [6.022, 9.916, 12.729], [1.09, 2.015, 12.545], [4.522, 9.788, 12.044], [7.004, 4.505, 11.844], [3.709, 8.575, 12.687], [7.448, 3.324, 9.203], [8.56, 4.927, 11.631], [1.737, 1.59, 8.274], [3.558, 0.637, 12.237], [8.158, 5.497, 6.067], [0.932, 2.723, 5.954], [3.029, 6.828, 6.273], [9.156, 4.946, 10.115], [9.661, 7.835, 11.897], [9.995, 9.21, 8.957], [9.909, 8.428, 10.379], [0.459, 3.243, 11.639], [6.322, 9.556, 6.471], [4.019, 7.942, 6.889], [8.679, 4.283, 8.745], [5.331, 5.783, 10.234], [8.7, 8.9, 12.697], [1.177, 5.092, 6.754], [6.14, 9.698, 8.089], [0.122, 8.522, 5.909], [1.278, 10.018, 13.053], [4.744, 5.787, 8.751], [5.435, 4.437, 6.136], [9.903, 0.354, 9.007], [5.455, 4.538, 11.295], [5.652, 0.36, 5.811], [0.051, 3.935, 6.532], [2.052, 3.167, 16.741], [9.838, 3.474, 7.926], [5.138, 3.241, 10.352], [8.956, 8.503, 7.945], [1.552, 0.396, 10.558], [1.937, 0.647, 12.106], [6.108, 2.437, 9.332], [4.578, 7.365, 8.326], [5.369, 8.294, 6.057], [9.338, 4.465, 5.578], [7.579, 9.953, 12.16], [8.583, 6.984, 5.667], [2.973, 9.179, 6.798], [0.179, 2.582, 10.202], [1.333, 9.26, 6.755], [5.412, 1.902, 7.972], [1.454, 4.474, 11.642], [9.041, 8.372, 6.323], [4.798, 9.597, 10.429], [1.845, 1.586, 6.654], [8.166, 0.926, 12.585], [5.596, 4.886, 7.698], [1.726, 2.724, 15.229], [6.188, 10.008, 9.688], [3.397, 1.702, 6.244], [0.567, 7.485, 12.55], [3.217, 5.222, 8.438], [0.969, 8.95, 8.312], [6.674, 5.241, 5.437], [6.571, 7.744, 23.136], [1.866, 8.11, 18.329], [0.028, 6.006, 23.51], [4.091, 6.229, 19.842], [8.923, 1.992, 14.081], [9.501, 0.926, 17.68], [2.469, 9.502, 23.557], [5.274, 9.493, 23.506], [2.788, 4.246, 21.733], [0.068, 4.257, 21.547], [4.961, 8.311, 17.632], [4.331, 0.768, 17.863], [2.47, 5.996, 23.551], [8.044, 0.747, 21.746], [6.57, 0.745, 23.133], [7.716, 9.498, 23.563], [0.009, 4.276, 19.386], [0.075, 0.748, 21.55], [2.914, 6.263, 16.643], [0.02, 2.509, 23.501], [2.794, 0.747, 21.742], [7.06, 0.769, 17.87], [5.325, 7.738, 21.548], [8.046, 7.751, 21.752], [3.284, 9.502, 18.138], [1.346, 2.698, 19.429], [9.662, 0.325, 15.041], [5.317, 4.243, 21.54], [2.464, 2.501, 23.552], [8.261, 3.982, 14.898], [5.746, 0.667, 19.427], [7.589, 1.705, 15.579], [2.975, 2.313, 18.29], [0.076, 7.763, 21.557], [9.476, 5.992, 19.937], [8.04, 4.253, 21.74], [3.908, 5.996, 22.023], [7.711, 2.498, 23.552], [9.158, 6.001, 22.036], [1.32, 4.25, 23.13], [0.997, 7.163, 16.427], [5.323, 0.74, 21.545], [9.894, 9.49, 19.829], [5.273, 5.989, 23.502], [5.729, 7.725, 19.527], [5.078, 3.859, 15.221], [0.074, 7.631, 19.343], [4.064, 5.516, 15.141], [5.269, 2.496, 23.499], [7.515, 9.19, 16.044], [4.082, 9.465, 19.89], [1.326, 7.751, 23.14], [1.321, 0.75, 23.135], [0.101, 5.75, 15.524], [3.91, 9.497, 22.029], [7.716, 5.994, 23.561], [9.154, 2.502, 22.027], [6.622, 5.991, 19.299], [0.026, 9.509, 23.521], [3.904, 2.497, 22.022], [4.207, 2.392, 19.934], [6.734, 3.774, 17.566], [1.84, 0.419, 18.367], [8.088, 2.439, 18.248], [6.742, 2.505, 19.766], [6.566, 4.246, 23.128], [0.133, 0.814, 19.336], [9.162, 9.502, 22.041], [2.795, 7.749, 21.745], [5.647, 4.242, 19.373], [9.361, 2.48, 19.877], [1.27, 5.699, 18.816], [6.694, 9.41, 19.735], [2.082, 8.066, 13.304], [8.244, 0.198, 16.472], [9.54, 3.917, 17.596], [8.812, 6.43, 12.085], [0.842, 10.325, 14.751], [2.732, 6.307, 13.788], [0.085, 2.978, 15.005], [2.527, 3.77, 14.273], [3.046, 5.749, 18.415], [9.728, 4.33, 15.849], [1.937, 1.124, 15.138], [2.644, 4.798, 12.831], [6.699, 3.466, 15.737], [6.121, 8.19, 16.163], [4.361, 4.687, 12.443], [5.491, 6.82, 15.264], [4.018, 4.186, 18.165], [1.451, 8.687, 15.194], [9.93, 7.641, 17.518]]}, "structure_after_r2SCAN": {"cell_angstrom": [10.5, 10.5, 29.0], "elements": "O Si O O O O O O Si Si O O O Si O O O Si O O Si O O O Si Si O Si Si Si Si O O O O O O Si Si O Si O Si O O O O O Si Si O O O Si O O O Si O O Si O Si O O Si Si O O O O O Hf O O O Hf O O O O O O O O O Hf O Hf O O O O O O O Hf O O O O O Hf O Hf O O O Hf O Hf Hf Hf O O O Hf O Hf Hf O O O Hf Hf O Hf O Hf O O Hf O O O Hf O Hf Hf Hf O Hf O O O Ga Al O O Al O O O Ga Al O Al Ga Ga O O O O O", "tags": "11000011000111110101000110110001100010001001010111000100100101010110100021211122221122221212212211122111121222221212111121122122212211111212211111111111111111111111", "positions_angstrom": [[9.635, 3.692, 12.316], [0.717, 1.217, 9.458], [7.84, 9.416, 5.905], [8.157, 5.403, 7.694], [1.144, 0.239, 6.152], [3.814, 4.537, 5.892], [7.531, 9.474, 10.545], [6.474, 1.067, 10.04], [5.002, 1.686, 6.427], [2.759, 5.348, 6.855], [5.724, 2.92, 5.681], [6.149, 9.972, 12.695], [1.11, 1.934, 12.524], [4.643, 9.784, 12.034], [7.113, 4.512, 11.829], [3.875, 8.559, 12.707], [7.448, 3.324, 9.203], [8.674, 4.924, 11.634], [1.737, 1.59, 8.274], [3.644, 0.619, 12.158], [8.158, 5.497, 6.067], [0.932, 2.723, 5.954], [3.029, 6.828, 6.273], [9.204, 4.938, 10.1], [9.759, 7.825, 11.891], [9.995, 9.21, 8.957], [9.966, 8.41, 10.369], [0.576, 3.214, 11.613], [6.322, 9.556, 6.471], [4.019, 7.942, 6.889], [8.679, 4.283, 8.745], [5.366, 5.783, 10.225], [8.785, 8.887, 12.676], [1.177, 5.092, 6.754], [6.14, 9.698, 8.089], [0.122, 8.522, 5.909], [1.42, 9.936, 12.989], [4.744, 5.787, 8.751], [5.435, 4.437, 6.136], [9.903, 0.354, 9.007], [5.568, 4.564, 11.296], [5.652, 0.36, 5.811], [0.051, 3.935, 6.532], [2.536, 2.965, 16.692], [9.838, 3.474, 7.926], [5.173, 3.259, 10.396], [8.956, 8.503, 7.945], [1.591, 0.362, 10.52], [2.02, 0.594, 12.055], [6.105, 2.439, 9.336], [4.578, 7.365, 8.326], [5.369, 8.294, 6.057], [9.338, 4.465, 5.578], [7.71, 9.983, 12.128], [8.583, 6.984, 5.667], [2.973, 9.179, 6.798], [0.232, 2.573, 10.189], [1.333, 9.26, 6.755], [5.412, 1.902, 7.972], [1.642, 4.383, 11.622], [9.041, 8.372, 6.323], [4.894, 9.53, 10.432], [1.845, 1.586, 6.654], [8.362, 0.925, 12.559], [5.596, 4.886, 7.698], [2.116, 2.593, 15.191], [6.251, 10.005, 9.682], [3.397, 1.702, 6.244], [0.679, 7.444, 12.504], [3.217, 5.222, 8.438], [0.969, 8.95, 8.312], [6.674, 5.241, 5.437], [7.179, 7.544, 23.05], [2.483, 7.872, 18.208], [0.635, 5.806, 23.423], [4.675, 6.014, 19.716], [9.301, 1.92, 14.023], [10.033, 0.769, 17.598], [3.077, 9.302, 23.47], [5.882, 9.294, 23.419], [3.395, 4.047, 21.646], [0.676, 4.058, 21.46], [5.525, 8.089, 17.515], [4.888, 0.568, 17.758], [3.077, 5.796, 23.464], [8.651, 0.548, 21.659], [7.177, 0.545, 23.046], [8.323, 9.298, 23.476], [0.601, 4.086, 19.296], [0.682, 0.549, 21.463], [3.509, 6.077, 16.448], [0.627, 2.309, 23.414], [3.401, 0.547, 21.655], [7.597, 0.61, 17.798], [5.932, 7.539, 21.461], [8.654, 7.552, 21.665], [3.864, 9.306, 18.046], [1.912, 2.485, 19.361], [10.024, 0.241, 14.972], [5.925, 4.044, 21.453], [3.071, 2.301, 23.465], [8.671, 3.882, 14.877], [6.301, 0.494, 19.345], [7.993, 1.591, 15.528], [3.521, 2.111, 18.207], [0.684, 7.563, 21.47], [10.106, 5.801, 19.857], [8.648, 4.053, 21.653], [4.515, 5.796, 21.936], [8.318, 2.298, 23.465], [9.766, 5.802, 21.949], [1.928, 4.05, 23.043], [1.556, 6.966, 16.293], [5.93, 0.54, 21.458], [10.493, 9.29, 19.746], [5.88, 5.79, 23.415], [6.312, 7.538, 19.43], [5.548, 3.854, 15.121], [0.692, 7.436, 19.242], [4.58, 5.489, 14.8], [5.876, 2.297, 23.412], [8.041, 9.041, 15.965], [4.652, 9.254, 19.796], [1.933, 7.552, 23.053], [1.928, 0.551, 23.048], [0.562, 5.585, 15.464], [4.517, 9.297, 21.942], [8.323, 5.795, 23.474], [9.761, 2.302, 21.94], [7.208, 5.805, 19.237], [0.633, 9.31, 23.434], [4.512, 2.298, 21.935], [4.776, 2.165, 19.844], [7.222, 3.607, 17.513], [2.398, 0.198, 18.297], [8.625, 2.284, 18.195], [7.302, 2.338, 19.709], [7.173, 4.046, 23.041], [0.684, 0.623, 19.239], [9.77, 9.302, 21.954], [3.402, 7.55, 21.658], [6.179, 4.08, 19.296], [9.932, 2.293, 19.795], [1.862, 5.477, 18.655], [7.257, 9.229, 19.641], [2.228, 7.999, 13.229], [8.722, 0.077, 16.387], [10.03, 3.776, 17.557], [8.902, 6.426, 12.09], [1.186, 10.224, 14.726], [2.86, 6.273, 13.785], [0.475, 2.848, 15.012], [2.858, 3.633, 14.191], [3.639, 5.576, 18.232], [10.141, 4.213, 15.823], [2.329, 1.002, 15.005], [2.755, 4.764, 12.862], [7.111, 3.323, 15.706], [6.636, 8.058, 16.01], [4.541, 4.794, 12.522], [5.961, 6.827, 14.951], [4.543, 3.966, 18.102], [1.788, 8.589, 15.124], [10.531, 7.466, 17.44]]}, "run_times": ["melt and quench of 2 cells with the learned potential PET-MAD, 64 runs (164 atoms): 2,013 to 5,082 s each on 4 vCPUs (AMD EPYC, Intel Xeon).", "r²SCAN relaxation, 128 runs (164 atoms): 107 to 628 s each on 16 vCPUs (AMD EPYC, Intel Xeon).", "HSE06 single point, 4 runs (164 atoms): 346 to 918 s each on 16 vCPUs (AMD EPYC, Intel Xeon)."]}